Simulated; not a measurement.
{"formula": "LaAuOTe", "space_group": "Cmme", "property": "orbital make-up of the electronic states", "method": {"name": "r²SCAN, with Löwdin's projections of the states", "program": "our DFT code", "known_error": "In our tests on 61 crystals, our DFT code and VASP agreed within 0.05 eV on a centre and 1 point on a share nine times in ten, but another choice of orbitals often changes a share by 10 to 60% of itself, and typically moves a centre by 0.1 eV, or by 0.3 for an early metal's d and 0.7 for a metal's p."}, "notes": ["Our DFT code projects the states on free atoms' orbitals, made orthogonal by Löwdin's method, and our own script averages over energy, so counts and shares are approximate.", "A shell's centre is the mean energy of the middle 80% of its filled states, over all its element's atoms, and its marks are the means around their 10% and 90% points. Its count includes its share of the bonds, so a formally empty shell has one too.", "What a shell has below the lowest energy that is counted, as in the 2s bands of N, O and F, is left out, so its count can be short.", "Energies are from the valence-band top, and states are counted down to −12 eV, or −17 for Te 5s. A shell may have gaps between its marks, so its centre is a mean and needn't be a level. Weight in a distant band can pull a mark far out, and the centre too.", "The shares of the highest filled and the lowest empty state are means over any states that are degenerate with them. Those within 0.3 eV can differ, since a flatter band nearby can outweigh that state.", "The d shell of La is wide enough to take in part of the neighbours' states, so its weight in the filled states can be too high.", "The f shell of La is empty in the free atom, so its count is mixed in from other states, and its weight in the filled states depends much on the projection.", "r²SCAN puts the empty f levels of La too low, so their share of the lowest empty states can be too high.", "These states are calculated without spin–orbit coupling, which would split Au 5d and Te 5p.", "The remaining notes are on the crystal's structure and ground state.", "With spin–orbit coupling a gap in r²SCAN is usually too narrow, so it needn't be nearer the real one than the gap without."], "caution": "Some of these results are doubtful; see the notes after them.", "structure": {"cell": {"a": 5.969, "b": 6.018, "c": 10.331}, "sites": [["La", "4g", 0, 0.25, 0.3872], ["Au", "4e", 0.25, 0.25, 0], ["O", "4b", 0.25, 0, 0.5], ["Te", "4g", 0, 0.25, 0.7881]], "relaxed_in": "r²SCAN", "starting_structure": "a calculated one from the Open Quantum Materials Database"}, "values": {"filled_shells": {"La 5d": {"electrons_per_atom": 1.4, "centre_eV": -4.1, "lower_mark_eV": -6.7, "upper_mark_eV": -1.7}, "La 4f": {"electrons_per_atom": 0.2, "centre_eV": -3.25, "lower_mark_eV": -4.5, "upper_mark_eV": -1.2}, "Au 5d": {"electrons_per_atom": 9.8, "centre_eV": -3.98, "lower_mark_eV": -5.3, "upper_mark_eV": -2.3}, "O 2p": {"electrons_per_atom": 4.7, "centre_eV": -3.98, "lower_mark_eV": -4.7, "upper_mark_eV": -3.0}, "Te 5s": {"electrons_per_atom": 1.7, "centre_eV": -11.55, "lower_mark_eV": -12.0, "upper_mark_eV": -8.6}, "Te 5p": {"electrons_per_atom": 4.6, "centre_eV": -2.79, "lower_mark_eV": -5.6, "upper_mark_eV": -1.0}}, "shares_within_0.3_eV_of_the_valence_band_top_percent": {"Te 5p": 52, "Au 5d": 30, "La 5d": 4, "O 2p": 3, "La 4f": 2, "the rest": 9}, "shares_within_0.3_eV_of_the_conduction_band_bottom_percent": {"La 5d": 29, "Te 5p": 12, "La 4f": 5, "Au 5d": 3, "O 2p": 3, "Te 5s": 2, "the rest": 45}, "shares_of_the_highest_filled_state_percent": {"Te 5p": 53, "Au 5d": 30, "O 2p": 4, "La 5d": 4, "La 4f": 1, "the rest": 6}, "shares_of_the_lowest_empty_state_percent": {"La 5d": 33, "Te 5p": 12, "Au 5d": 3, "La 4f": 3, "O 2p": 3, "Te 5s": 2, "the rest": 44}}, "ground_state": {"method": "r²SCAN", "program": "our DFT code", "energy_above_hull_meV_per_atom": 51, "magnetic_order": "none"}, "notes_on_the_results": {"notes": ["The rest of the states lies in shells that aren't named, such as most elements' outer s, or in no orbital, as between the atoms. At the conduction-band bottom it is so large that the named shells are a poor description. Most metals' empty p shells aren't projected on, so their neighbours' counts and shares take in part of that weight.", "The remaining notes are on the crystal's structure and ground state.", "The crystal's relaxation began in space group Pba2 with 16 atoms in the primitive cell, and ended within 0.03 Å of the higher symmetry of space group Cmme.", "Without spin–orbit coupling, a narrow gap in r²SCAN of a compound of Sb, Te, Hg or Tl can be too wide as well as too narrow."]}, "run_times": {"this_property": ["Our DFT code, r²SCAN single point with density of states (8 atoms, 147 k-points, 1,014-point k-mesh for the density of states): 9 s on 16 vCPUs (AMD EPYC)."]}}